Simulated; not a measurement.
{"formula": "Mg4PdAg2", "space_group": "R-3m", "property": "plasma frequency and Fermi velocity", "method": {"name": "r²SCAN", "program": "The DFT code and BoltzTraP2 26.3.1", "known_error": "In our tests on 28 metals, its plasma frequencies missed the measured ones by 13% in the median and were mostly too high, most of all in the magnets Fe and FeSn, at 1.7 and 2.6 times the measured."}, "notes": ["BoltzTraP2 interpolated the bands from 2891 irreducible k-points. The sums over the Fermi surface are at 300 K, without spin–orbit coupling. The plasma frequency is Drude's, unscreened. All electrons are taken to have one mean free path λ, which isn't calculated. Correlations that make electrons heavier are left out."], "values": {"plasma_frequency_eV": 6.1, "rms_fermi_velocity_1e5_m_per_s": 8.62, "resistivity_times_mean_free_path_1e-16_ohm_m2": 12.1, "lowest_plasma_frequency_eV": 5.25, "highest_plasma_frequency_eV": 6.48, "resistivity_times_mean_free_path_along_best_axis_1e-16_ohm_m2": 11.3, "resistivity_times_mean_free_path_along_worst_axis_1e-16_ohm_m2": 14.4}, "structure": {"cell": {"a": 4.566, "c": 22.235}, "sites": [["Mg", "6c", 0, 0, 0.1264], ["Mg", "6c", 0, 0, 0.3765], ["Pd", "3a", 0, 0, 0], ["Ag", "6c", 0, 0, 0.2534]], "relaxed_in": "r²SCAN", "starting_structure": "a calculated one from the Alexandria database"}, "ground_state": {"method": "r²SCAN", "program": "dft", "energy_above_hull_meV_per_atom": 51, "magnetic_order": "none"}, "notes_on_the_results": {"notes": ["The plasma frequency is 6.48 eV in the ab plane and 5.25 along c, with a root mean square of 6.10. On their own k-mesh, these sums have 0.37 states per eV and atom at the Fermi level.", "The resistivity times λ is 11.3 × 10⁻¹⁶ Ω m² in the ab plane and 14.4 along c, with a harmonic mean of 12.1."]}, "run_times": {"this_property": ["r²SCAN single point with band energies, 2 runs (7 atoms, 392 k-points): 12 s (bands at 58 k-points) and 17 s (bands at 169 k-points) on 4 vCPUs (AMD EPYC).", "r²SCAN single point with band energies, 8 runs (7 atoms, 392 k-points): from 7 s (bands at 320 k-points) to 17 s (bands at 1,445 k-points) on 16 vCPUs (AMD EPYC), summing to 91 s.", "BoltzTraP2, band interpolation and Boltzmann transport, 5 runs (7 atoms, 5 bands): from 10 s (58 irreducible k-points) to 59 s (2,891 irreducible k-points) on 4 vCPUs (AMD EPYC), summing to 1.9 min.", "Together these used 34 vCPU-minutes."]}}